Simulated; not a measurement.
{"formula": "Ti5O9", "space_group": "P-1", "property": "surface energy and work function", "of": {"face": "(0 1 0)", "terminations": ["Ti, with O at 0.87 Å beneath it as cut", "O, with TiO2 at 0.11 Å beneath it as cut"]}, "method": {"name": "r²SCAN on a slab", "program": "dft", "known_error": "In our r²SCAN tests on four faces of Fe and Ni, work functions were 0.25 to 1.0 eV too low, and Fe's mean surface energy matched measurement; other magnets' are untested."}, "notes": ["The slab was started in the crystal's magnetic order, and no other was tried at the face.", "The surface stress is rough: in our test on one face of a metal, it went from 0.8 to 1.9 N/m with the mesh and the thickness.", "The moments are sizes, for each element's outermost atoms, however deep those lie. Each is within a sphere whose radius is about 0.4 of its atom's shortest bond, so a change in that bond at the face changes the value by that alone.", "The cut breaks 15.3 Ti–O (1.97 to 2.03 Å) bonds per nm², for the two new faces together.", "The slab's two sides differ, so its energy and stress are their means, and any pair of numbers is in the order of the terminations.", "The slab's atoms weren't shaken in DFT, so any distortion that orders the orbitals at the face may have been missed. In our tests with a U on six faces whose ions have a choice of orbitals, shaking lowered two surface energies, by 12 and 23%.", "The slab is bare and stoichiometric. A learned potential (PET-OMat) chose its cut and starting positions, from which r²SCAN relaxed it, with its middle held. A reconstruction may have been missed, and no other thickness was tried.", "The remaining notes are on the crystal's structure and ground state.", "A measured crystal that otherwise matches it is reported with a distortion to a lower symmetry, which the calculated one lacks.", "Without a U, r²SCAN can turn an insulating oxide or halide with moments into a metal.", "r²SCAN can give a metal moments that are too large, or that the real one lacks, and can choose the wrong order."], "caution": "Some of these results are doubtful; see the notes after them.", "values": {"mean_surface_energy_J_per_m2": 1.21, "work_function_eV": [3.06, 4.23], "mean_tensile_surface_stress_averaged_over_directions_N_per_m": 0.2, "outer_atoms_move_out_from_slab_middle_A": [{"Ti": -0.31}, {"O": -0.07}], "moment_within_spheres_of_topmost_atoms_μB": [{"Ti": 0.24}, {"Ti": 0.02}], "their_moment_within_spheres_in_the_crystal_μB": [{"Ti": 0.42}, {"Ti": 0.33}]}, "structure": {"cell": {"a": 5.576, "b": 7.116, "c": 8.474, "alpha": 69.7, "beta": 75.43, "gamma": 71.39}, "sites": [["Ti", "1a", 0, 0, 0], ["Ti", "1c", 0, 0.5, 0], ["Ti", "2i", 0.2705, 0.1742, 0.5763], ["Ti", "2i", 0.2836, 0.6705, 0.5828], ["Ti", "2i", 0.3463, 0.1549, 0.204], ["Ti", "2i", 0.3505, 0.6545, 0.2068], ["O", "2i", 0.0169, 0.6922, 0.7607], ["O", "2i", 0.0719, 0.6965, 0.4193], ["O", "2i", 0.0826, 0.6974, 0.0804], ["O", "2i", 0.2593, 0.9621, 0.1365], ["O", "2i", 0.2837, 0.9887, 0.7957], ["O", "2i", 0.3121, 0.9696, 0.4581], ["O", "2i", 0.3753, 0.3513, 0.9798], ["O", "2i", 0.4075, 0.3453, 0.3253], ["O", "2i", 0.4149, 0.3649, 0.6323]], "relaxed_in": "r²SCAN", "starting_structure": "a measured one from the Crystallography Open Database", "slab": {"atoms": 56, "thickness_A": 12.9, "surface_cell": {"a": 5.58, "b": 8.47, "gamma": 104.6}}}, "ground_state": {"method": "r²SCAN", "program": "dft", "energy_above_hull_meV_per_atom": 0, "magnetic_order": "ferromagnetic", "kind_of_order_is_decided_in_this_method": false}, "notes_on_the_results": {"notes": ["In r²SCAN+U (U = 1.4 eV on Ti) the crystal has a gap of 0.41 eV. Here it's relaxed and cut without the U, which our slabs keep only for closed shells, or for magnets with a clear gap. The slab's d or f electrons may still have settled in other orbitals than the crystal's, which isn't checked directly.", "The remaining notes are on the crystal's structure and ground state.", "The crystal's relaxation began in space group P1 with 28 atoms in the primitive cell, and ended within 0.03 Å of the higher symmetry of space group P-1.", "The magnetic order is undecided, since the lowest states are too close to rank with confidence.", "The ground state's Fermi level lies about 0.7 eV above a gap of about 2.6 eV, with 4 electrons between them for every 28 atoms."]}, "run_times": {"this_property": ["The learned potential PET-OMat, first guess at the structure, which DFT may not use (28 atoms): 9 s on 4 vCPUs (AMD EPYC).", "The learned potential PET-OMat, screening and relaxations of candidate slabs, 6 runs: from 12 s (at most 96 atoms) to 6.1 min (at most 171 atoms, 5 faces) on 16 vCPUs (AMD EPYC), summing to 15 min.", "r²SCAN relaxation in a fixed cell, 3 runs (spin-polarised, cell with vacuum): from 38 min (56 atoms, 42 k-points, 8 steps) to 5.7 h (112 atoms, 20 k-points, 10 steps) on 16 vCPUs (AMD EPYC), summing to 7.0 h.", "r²SCAN single point (112 atoms, 42 k-points, spin-polarised, cell with vacuum): 38 min on 32 vCPUs (AMD EPYC).", "r²SCAN single point, 5 runs (spin-polarised): from 7.9 min (28 atoms, 770 k-points) to 18 min (56 atoms, 70 k-points, cell with vacuum) on 16 vCPUs (AMD EPYC), summing to 60 min.", "Together these used 153 vCPU-hours.", "These runs were for 3 cuts of its faces together."]}}